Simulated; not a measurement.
{"material": "amorphous SiO₂/largely crystalline HfO₂ with an oxide layer of 50% Ge and 50% In", "family": "dipole layers between amorphous silica and largely crystalline hafnia", "design": {"dopant": "In", "codopant": "Ge", "share": 50}, "added_cations_1e14_per_cm2": {"Ge": 3.63, "In": 3.63}, "method": "Learned potentials made this structure. NEP89 quenched the two films, and PET-MAD relaxed them, and then, with every mass set to 25 u, melted the middle of the stack at 5000 K, held it at 3200 K for 4.5 ps, cooled it to 1400 K in 9 ps and then to 100 K, and relaxed it. r²SCAN at 500 eV (PAW, Γ point, dipole correction) then relaxed it for up to 12 steps, towards 0.12 eV/Å. Atoms tagged 0 stayed where the potentials put them, and those tagged 2 moved as one body. The undoped stacks' and crystalline oxides' values were calculated beforehand in the DFT code, with the same PAW files. A threshold shift is the vacuum step of a blank, which is the same stack with a layer of HfO₂, less this stack's.", "check_against_measurements": "This method missed its check: for six elements, differences between mean shifts were 0.32 V off, where 0.25 was allowed and predicting no change gives 0.44. That supports a large change's direction, and not its size. The other quantities are unchecked. No measured shift was compared for Ge. No measured shift was compared for In.", "limits": "There is no silicon channel, gate metal or fixed charge, and the layer was put at the interface by hand. The potentials have no explicit long-range electrostatics. PET-MAD's energies favour large dipoles more than r²SCAN's do, so it probably exaggerates differences between layers. The slab's free faces can set its gap. The melt's height is fixed by an assumed volume for each oxide, which the added thickness mostly repeats.", "note": "This is one small glass. Its step scatters from glass to glass by 0.6 to 1.2 V, depending on the layer, so only the mean of many is a prediction. A state's shares are as the DFT code divides it among the atoms, and another division would give other shares.", "zero_of_the_shifts": "The blank only adds HfO₂ to HfO₂, which should shift nothing, yet its vacuum step lies 0.26 ± 0.05 V from that of the stack with no layer, for an unknown cause. So the zero of these shifts is unsure by about that much, and those from the blank were mostly more negative than the measured ones. This layer's mean shift is negative from the blank and positive from the stack with no layer, so the calculation doesn't show which way it moves a threshold.", "threshold_shift_of_all_cells_V": {"mean": -0.031, "standard_error": 0.067, "cells": 126, "mean_from_the_stack_with_no_layer": 0.234}, "r2SCAN": {"vacuum_step_hafnia_less_silica_eV": -1.516, "slab_gap_eV": 3.36, "highest_filled_state_shares": {"O": 0.95, "Si": 0.04, "Hf": 0.0, "In": 0.01, "Ge": 0.0}, "lowest_empty_state_shares": {"O": 0.58, "Si": 0.01, "Hf": 0.11, "In": 0.21, "Ge": 0.09}, "threshold_shift_V": 0.54, "largest_force_left_eV_per_angstrom": 0.097, "dopants": {"Ge": {"effective_coordination_number": 3.97, "oxygen_bond_angstrom": 1.756, "share_of_its_oxygens_on_Si": 0.21, "share_of_its_oxygens_on_Hf": 0.64}, "In": {"effective_coordination_number": 4.31, "oxygen_bond_angstrom": 2.095, "share_of_its_oxygens_on_Si": 0.35, "share_of_its_oxygens_on_Hf": 0.59}}, "Si_O_Si_bridges": 42, "oxygens_on_one_Si": 12, "O_O_bonds": 0}, "structure_from_the_learned_potentials": {"cell_angstrom": [10.5, 10.5, 29.0], "elements": "O O O O O O Si O Si Si Si O O O O O Si Si Si O O O O O O Si Si Si O O O Si O O O O Si O O O O Si O O O O Si Si O O Si Si O O Si O O O O O Si Si Si Si O O O Si O O O Si O O Hf O O Hf O Hf O O O Hf O Hf O O O O Hf O Hf Hf Hf Hf O O O O O O Hf O O O Hf O Hf O O O O Hf O O Hf Hf O O O Hf O O Hf O Hf O O O Hf Hf O O O Hf Hf O O O O Hf O O In Ge In In O O O Ge O O O O O O O Ge In O O O Ge O", "tags": "1011100110110100010100100110001000010111100100001000111100111110010101012111221222212211122121112112112221111211222212122112211221112212211122211111111111111111111111", "positions_angstrom": [[7.678, 2.354, 10.007], [5.072, 6.774, 6.399], [6.869, 7.924, 11.071], [8.469, 4.018, 11.781], [10.459, 0.452, 13.81], [7.881, 7.636, 6.062], [1.552, 8.604, 6.404], [8.909, 8.008, 9.535], [3.618, 5.038, 9.729], [4.148, 9.952, 6.237], [9.284, 9.429, 10.203], [3.344, 6.414, 10.555], [2.979, 3.093, 6.306], [3.7, 2.402, 11.921], [3.766, 5.393, 8.129], [9.77, 1.144, 8.494], [4.413, 2.364, 6.538], [8.151, 7.902, 12.105], [8.202, 1.289, 8.898], [4.204, 4.607, 13.248], [1.189, 4.68, 7.888], [5.832, 3.13, 6.23], [4.767, 0.098, 12.757], [2.469, 7.542, 7.269], [9.342, 5.638, 5.341], [1.846, 6.697, 11.141], [3.66, 0.784, 11.786], [9.357, 4.074, 5.788], [6.7, 7.83, 8.254], [0.802, 9.751, 7.268], [0.984, 6.727, 9.74], [0.252, 5.694, 8.749], [4.373, 0.968, 5.69], [9.897, 6.681, 7.749], [2.63, 5.498, 5.806], [8.973, 6.516, 11.811], [3.447, 0.871, 8.691], [8.131, 1.508, 12.615], [0.301, 9.852, 9.833], [6.155, 3.0, 12.237], [7.539, 5.769, 9.763], [7.42, 2.819, 6.51], [1.883, 1.278, 8.508], [2.208, 0.254, 12.324], [0.444, 3.66, 5.7], [4.423, 2.023, 8.126], [1.805, 4.212, 6.431], [0.62, 0.262, 8.507], [7.766, 7.929, 13.664], [3.784, 10.035, 7.83], [9.432, 7.019, 6.208], [6.34, 7.835, 6.676], [4.895, 4.428, 10.572], [9.927, 4.756, 9.844], [7.406, 7.39, 9.604], [1.832, 8.077, 11.941], [8.34, 2.939, 5.102], [7.462, 1.465, 7.443], [0.238, 1.86, 11.441], [3.812, 0.471, 10.214], [4.717, 3.667, 11.999], [8.684, 5.276, 10.811], [8.831, 7.231, 14.73], [3.541, 6.37, 6.854], [8.438, 3.956, 7.186], [8.048, 10.365, 9.665], [2.795, 9.296, 5.532], [7.599, 2.649, 11.621], [5.598, 9.187, 6.112], [9.104, 9.194, 11.805], [0.24, 7.899, 5.665], [0.933, 1.166, 12.722], [7.782, 3.107, 21.88], [1.359, 8.289, 19.498], [7.83, 6.678, 19.731], [3.648, 6.608, 17.959], [7.781, 10.108, 21.881], [3.943, 1.353, 22.378], [6.195, 3.191, 17.915], [1.278, 6.602, 23.473], [7.826, 1.355, 23.838], [10.31, 6.604, 22.079], [10.309, 3.104, 22.081], [10.127, 4.749, 18.708], [2.573, 4.853, 23.849], [1.278, 3.102, 23.473], [8.953, 8.368, 20.356], [8.4, 7.85, 16.154], [3.453, 1.389, 20.238], [7.825, 4.855, 23.836], [6.533, 3.102, 23.467], [6.993, 8.328, 18.758], [9.195, 4.854, 22.365], [6.7, 1.794, 16.75], [4.9, 4.693, 18.054], [8.015, 10.023, 19.74], [0.132, 1.353, 23.893], [6.914, 0.269, 18.082], [8.8, 1.431, 16.556], [5.386, 1.352, 23.898], [0.534, 2.964, 19.005], [3.829, 8.356, 20.298], [1.279, 10.102, 23.473], [0.131, 4.854, 23.895], [2.532, 6.606, 21.891], [9.892, 3.148, 14.596], [2.408, 3.2, 19.764], [8.916, 4.954, 20.196], [8.711, 1.193, 14.452], [10.308, 10.102, 22.082], [3.057, 9.487, 14.986], [3.806, 4.817, 20.114], [5.056, 10.103, 22.086], [6.532, 6.602, 23.466], [2.573, 1.356, 23.85], [5.385, 8.352, 23.898], [3.305, 8.147, 16.658], [9.196, 1.353, 22.366], [3.398, 3.127, 18.056], [2.53, 3.107, 21.89], [7.783, 6.607, 21.88], [7.063, 9.026, 16.906], [3.622, 9.774, 17.879], [2.573, 8.355, 23.847], [3.945, 8.352, 22.376], [2.026, 4.468, 15.345], [4.948, 10.188, 14.67], [5.385, 4.853, 23.898], [7.825, 8.354, 23.835], [1.28, 8.155, 16.874], [2.767, 6.677, 19.779], [2.73, 10.021, 19.76], [0.131, 8.352, 23.895], [5.056, 3.103, 22.086], [1.66, 2.476, 13.462], [6.532, 10.102, 23.468], [9.196, 8.353, 22.365], [1.503, 0.534, 18.588], [9.637, 6.776, 18.411], [8.416, 5.647, 14.667], [5.057, 6.602, 22.084], [3.943, 4.852, 22.377], [2.53, 10.109, 21.891], [6.333, 5.739, 18.93], [3.026, 1.23, 17.147], [1.141, 3.023, 15.017], [1.064, 3.687, 11.272], [1.676, 8.159, 13.918], [1.244, 1.841, 16.273], [9.106, 1.107, 20.035], [1.315, 5.499, 12.12], [3.592, 5.155, 14.808], [5.34, 8.614, 15.999], [9.473, 9.615, 18.113], [4.763, 4.872, 16.056], [4.785, 1.238, 15.933], [2.494, 3.914, 9.895], [1.399, 5.249, 19.453], [7.388, 2.938, 15.091], [8.633, 4.138, 15.424], [10.158, 1.262, 18.095], [3.16, 6.871, 14.893], [10.336, 7.526, 14.372], [7.049, 0.044, 15.178], [0.113, 8.253, 18.192], [9.19, 4.258, 17.043]]}, "structure_after_r2SCAN": {"cell_angstrom": [10.5, 10.5, 29.0], "elements": "O O O O O O Si O Si Si Si O O O O O Si Si Si O O O O O O Si Si Si O O O Si O O O O Si O O O O Si O O O O Si Si O O Si Si O O Si O O O O O Si Si Si Si O O O Si O O O Si O O Hf O O Hf O Hf O O O Hf O Hf O O O O Hf O Hf Hf Hf Hf O O O O O O Hf O O O Hf O Hf O O O O Hf O O Hf Hf O O O Hf O O Hf O Hf O O O Hf Hf O O O Hf Hf O O O O Hf O O In Ge In In O O O Ge O O O O O O O Ge In O O O Ge O", "tags": "1011100110110100010100100110001000010111100100001000111100111110010101012111221222212211122121112112112221111211222212122112211221112212211122211111111111111111111111", "positions_angstrom": [[7.679, 2.361, 9.995], [5.072, 6.774, 6.399], [6.876, 7.892, 11.06], [8.516, 3.997, 11.767], [10.531, 0.425, 13.776], [7.881, 7.636, 6.062], [1.552, 8.604, 6.404], [8.905, 8.012, 9.517], [3.629, 5.026, 9.722], [4.148, 9.952, 6.237], [9.282, 9.426, 10.196], [3.347, 6.395, 10.552], [2.979, 3.093, 6.306], [3.766, 2.382, 11.9], [3.766, 5.393, 8.129], [9.77, 1.144, 8.494], [4.413, 2.364, 6.538], [8.159, 7.877, 12.09], [8.202, 1.289, 8.898], [4.228, 4.622, 13.191], [1.189, 4.68, 7.888], [5.832, 3.13, 6.23], [4.841, 0.078, 12.706], [2.469, 7.542, 7.269], [9.342, 5.638, 5.341], [1.856, 6.691, 11.143], [3.719, 0.768, 11.762], [9.357, 4.074, 5.788], [6.7, 7.83, 8.254], [0.802, 9.751, 7.268], [0.985, 6.718, 9.746], [0.252, 5.694, 8.749], [4.373, 0.968, 5.69], [9.897, 6.681, 7.749], [2.63, 5.498, 5.806], [8.985, 6.497, 11.792], [3.447, 0.871, 8.691], [8.167, 1.488, 12.581], [0.299, 9.848, 9.828], [6.199, 3.026, 12.231], [7.553, 5.753, 9.749], [7.42, 2.819, 6.51], [1.883, 1.278, 8.508], [2.273, 0.242, 12.311], [0.444, 3.66, 5.7], [4.423, 2.023, 8.126], [1.805, 4.212, 6.431], [0.62, 0.262, 8.507], [7.768, 7.895, 13.644], [3.784, 10.035, 7.83], [9.432, 7.019, 6.208], [6.34, 7.835, 6.676], [4.922, 4.422, 10.538], [9.934, 4.743, 9.825], [7.413, 7.375, 9.592], [1.859, 8.068, 11.944], [8.34, 2.939, 5.102], [7.462, 1.465, 7.443], [0.289, 1.83, 11.404], [3.841, 0.451, 10.194], [4.754, 3.667, 11.967], [8.699, 5.258, 10.794], [8.84, 7.178, 14.689], [3.541, 6.37, 6.854], [8.438, 3.956, 7.186], [8.048, 10.372, 9.674], [2.795, 9.296, 5.532], [7.627, 2.644, 11.61], [5.598, 9.187, 6.112], [9.105, 9.171, 11.793], [0.24, 7.899, 5.665], [0.994, 1.151, 12.683], [7.82, 3.092, 21.791], [1.398, 8.256, 19.402], [7.898, 6.658, 19.638], [3.694, 6.599, 17.882], [7.82, 10.093, 21.791], [3.982, 1.338, 22.288], [6.255, 3.189, 17.838], [1.316, 6.587, 23.383], [7.864, 1.34, 23.748], [10.348, 6.589, 21.989], [10.347, 3.089, 21.991], [10.194, 4.713, 18.627], [2.611, 4.838, 23.759], [1.317, 3.087, 23.384], [8.999, 8.353, 20.266], [8.432, 7.783, 16.122], [3.482, 1.369, 20.14], [7.864, 4.839, 23.746], [6.571, 3.086, 23.378], [7.042, 8.312, 18.685], [9.234, 4.838, 22.276], [6.729, 1.78, 16.683], [4.954, 4.682, 17.976], [8.045, 10.005, 19.657], [0.17, 1.338, 23.804], [6.958, 0.257, 18.004], [8.848, 1.405, 16.485], [5.424, 1.337, 23.809], [0.597, 2.921, 18.939], [3.869, 8.34, 20.208], [1.317, 10.086, 23.384], [0.17, 4.839, 23.805], [2.57, 6.591, 21.802], [9.944, 3.139, 14.506], [2.468, 3.202, 19.678], [8.982, 4.936, 20.107], [8.766, 1.141, 14.404], [10.346, 10.087, 21.992], [3.111, 9.507, 14.938], [3.868, 4.808, 20.028], [5.095, 10.087, 21.996], [6.57, 6.586, 23.377], [2.611, 1.341, 23.76], [5.423, 8.336, 23.809], [3.374, 8.132, 16.587], [9.234, 1.338, 22.276], [3.457, 3.107, 17.974], [2.569, 3.092, 21.8], [7.821, 6.591, 21.791], [7.115, 9.002, 16.834], [3.7, 9.753, 17.808], [2.612, 8.34, 23.758], [3.983, 8.337, 22.286], [2.06, 4.49, 15.285], [5.012, 10.163, 14.612], [5.424, 4.837, 23.809], [7.863, 8.339, 23.745], [1.33, 8.157, 16.765], [2.81, 6.662, 19.694], [2.769, 9.997, 19.664], [0.169, 8.336, 23.806], [5.095, 3.087, 21.996], [1.713, 2.474, 13.408], [6.571, 10.086, 23.378], [9.234, 8.337, 22.275], [1.538, 0.444, 18.454], [9.709, 6.738, 18.32], [8.398, 5.606, 14.616], [5.095, 6.586, 21.994], [3.982, 4.837, 22.287], [2.569, 10.094, 21.802], [6.399, 5.735, 18.822], [3.066, 1.205, 17.061], [1.184, 3.04, 14.952], [1.074, 3.682, 11.265], [1.668, 8.201, 13.919], [1.296, 1.854, 16.2], [9.161, 1.069, 19.95], [1.327, 5.488, 12.117], [3.624, 5.172, 14.745], [5.394, 8.578, 15.933], [9.504, 9.58, 18.014], [4.804, 4.875, 15.982], [4.836, 1.218, 15.864], [2.515, 3.894, 9.892], [1.467, 5.213, 19.344], [7.434, 2.894, 15.027], [8.678, 4.095, 15.348], [10.208, 1.232, 18.018], [3.198, 6.884, 14.831], [10.341, 7.477, 14.318], [7.101, 0.001, 15.124], [0.161, 8.232, 18.081], [9.274, 4.217, 16.955]]}, "run_times": ["melt and quench of 2 cells with the learned potential PET-MAD, 64 runs (166 atoms): 2,093 to 8,731 s each on 4 vCPUs (AMD EPYC, Intel Xeon).", "r²SCAN relaxation, 128 runs (166 atoms): 123 to 1,197 s each on 16 vCPUs (AMD EPYC, Intel Xeon).", "HSE06 single point, 4 runs (166 atoms): 577 to 977 s each on 16 vCPUs (AMD EPYC, Intel Xeon)."]}